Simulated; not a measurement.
{"formula": "Ba4InBi8", "space_group": "Pmm2", "property": "electric field gradients and quadrupole couplings", "method": {"name": "r²SCAN+rVV10", "program": "dft", "known_error": "In our tests on 74 crystals, 83 quadrupole couplings of various elements lay typically 10% from the measured ones, and within 25% four times in five, though small ones can be far off."}, "notes": ["The gradients are for atoms at rest. Vzz is the tensor's principal value of largest size. A coupling is the size of eQVzz/h, for the isotope's tabulated quadrupole moment Q (Stone, IAEA, INDC(NDS)-0833, 2021, and for Bi arXiv:2503.19488). A site's number counts its element's sites in the structure's order. The gradients are calculated with harder PAW data than usual, which can change the gradients at elements other than Bi by about a tenth.", "Spin–orbit coupling is left out, which can move the gradients at and beside In and Bi. In our tests it moved some heavy elements' by next to nothing, and Bi's in Bi₂Se₃ by over half."], "caution": "Some of these results are doubtful; see the notes after them.", "values": {"sites": {"Ba1": {"Vzz_1e21_V_per_m2": -2.81, "asymmetry": 0.65, "isotope": "137Ba", "quadrupole_coupling_size_MHz": 16.0, "highest_NQR_line_MHz": 8.56}, "Ba2": {"Vzz_1e21_V_per_m2": 2.86, "asymmetry": 0.39, "isotope": "137Ba", "quadrupole_coupling_size_MHz": 16.3, "highest_NQR_line_MHz": 8.35}, "Ba3": {"Vzz_1e21_V_per_m2": 1.26, "asymmetry": 0.19, "isotope": "137Ba", "quadrupole_coupling_size_MHz": 7.17, "highest_NQR_line_MHz": 3.61}, "Ba4": {"Vzz_1e21_V_per_m2": -2.27, "asymmetry": 0.26, "isotope": "137Ba", "quadrupole_coupling_size_MHz": 13.0, "highest_NQR_line_MHz": 6.56}, "In": {"Vzz_1e21_V_per_m2": 3.06, "asymmetry": 0.85, "isotope": "115In", "quadrupole_coupling_size_MHz": 57.1, "highest_NQR_line_MHz": 8.93}, "Bi1": {"Vzz_1e21_V_per_m2": -78.0, "asymmetry": 0.04, "Vzz_axis": "along c", "isotope": "209Bi", "quadrupole_coupling_size_MHz": 796, "highest_NQR_line_MHz": 133}, "Bi2": {"Vzz_1e21_V_per_m2": -76.8, "asymmetry": 0.44, "Vzz_axis": "along b", "isotope": "209Bi", "quadrupole_coupling_size_MHz": 784, "highest_NQR_line_MHz": 129}, "Bi3": {"Vzz_1e21_V_per_m2": -110, "asymmetry": 0.12, "Vzz_axis": "along b", "isotope": "209Bi", "quadrupole_coupling_size_MHz": 1121, "highest_NQR_line_MHz": 187}, "Bi4": {"Vzz_1e21_V_per_m2": -53.7, "asymmetry": 0.28, "Vzz_axis": "along c", "isotope": "209Bi", "quadrupole_coupling_size_MHz": 548, "highest_NQR_line_MHz": 90.7}, "Bi5": {"Vzz_1e21_V_per_m2": -110, "asymmetry": 0.84, "Vzz_axis": "along b", "isotope": "209Bi", "quadrupole_coupling_size_MHz": 1123, "highest_NQR_line_MHz": 176}, "Bi6": {"Vzz_1e21_V_per_m2": -46.5, "asymmetry": 0.48, "Vzz_axis": "along c", "isotope": "209Bi", "quadrupole_coupling_size_MHz": 474, "highest_NQR_line_MHz": 77.6}, "Bi7": {"Vzz_1e21_V_per_m2": -84.6, "asymmetry": 0.02, "Vzz_axis": "along b", "isotope": "209Bi", "quadrupole_coupling_size_MHz": 863, "highest_NQR_line_MHz": 144}, "Bi8": {"Vzz_1e21_V_per_m2": -81.8, "asymmetry": 0.08, "Vzz_axis": "along c", "isotope": "209Bi", "quadrupole_coupling_size_MHz": 834, "highest_NQR_line_MHz": 139}}}, "structure": {"cell": {"a": 4.729, "b": 5.142, "c": 19.46}, "sites": [["Ba", "1a", 0, 0, 0], ["Ba", "1b", 0, 0.5, 0.4694], ["Ba", "1c", 0.5, 0, 0.1932], ["Ba", "1d", 0.5, 0.5, 0.6906], ["In", "1a", 0, 0, 0.763], ["Bi", "1a", 0, 0, 0.3374], ["Bi", "1a", 0, 0, 0.6081], ["Bi", "1b", 0, 0.5, 0.1536], ["Bi", "1b", 0, 0.5, 0.8557], ["Bi", "1c", 0.5, 0, 0.4978], ["Bi", "1c", 0.5, 0, 0.8577], ["Bi", "1d", 0.5, 0.5, 0.047], ["Bi", "1d", 0.5, 0.5, 0.3248]], "relaxed_in": "r²SCAN+rVV10", "starting_structure": "a calculated one from the Alexandria database"}, "ground_state": {"method": "r²SCAN+rVV10", "program": "dft", "energy_above_hull_meV_per_atom": 62, "magnetic_order": "none"}, "notes_on_the_results": {"notes": ["At Bi6, a coarser mesh of k-points changes the gradient by 6%.", "By Löwdin's projections, Bi3's p orbital along the axis of Vzz holds 1.40 electrons, and the two across it 0.93 each on average; Bi5's p orbital along the axis of Vzz holds 1.40 electrons, and the two across it 0.93 each on average; Bi7's p orbital along the axis of Vzz holds 1.39 electrons, and the two across it 1.02 each on average. These counts move charge from anions to cations, so they compare only between sites with like neighbours, and to about 0.03 electron. In our tests such counts followed large changes of a gradient, but not always those of about 10%.", "At Ba1, Ba2, Ba3, Ba4 and In, a coarser mesh of k-points may change the gradient by up to a quarter, or by 0.04 × 10²¹ V/m² where it is small.", "Where the asymmetry is near 1, Vzz's sign and axis say little."]}, "run_times": {"this_property": ["r²SCAN+rVV10 single point with electric field gradients, 2 runs (13 atoms, 800 eV cutoff): 97 s (196 k-points) and 2.3 min (392 k-points) on 16 vCPUs (AMD EPYC).", "r²SCAN+rVV10 single point (13 atoms, 196 k-points): 41 s on 16 vCPUs (AMD EPYC).", "Together these used 74 vCPU-minutes."]}}